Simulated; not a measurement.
{"formula": "C7H7N5O3", "space_group": "P-1", "property": "refractive index and optical absorption", "method": {"name": "r²SCAN+rVV10 by independent particles, moved to HSE06's gap, without excitons, local fields, phonons or spin–orbit coupling", "program": "dft", "known_error": "In our tests on three crystals of molecules or rare-gas atoms the refractive index was 6 to 9% too high, partly because their relaxed cells are denser than the measured ones."}, "notes": ["Local fields, which are strong in a molecule or a molecular ion, would lower the index most along its bonds, and can halve the birefringence, though they hardly changed a carbonate's.", "The onsets rest on HSE06's gap, which is too narrow in such crystals, and leave out excitons, which lower a real edge and so take back much of that error, or reverse it. In our two tests, that gap lay 0.3 and 0.4 eV above the measured edge of absorption.", "The remaining notes are on the crystal's structure and ground state.", "In a crystal of molecules, the gap in r²SCAN+rVV10 was typically 35 to 45% narrower than by G₀W₀ in our tests."], "values": {"refractive_index_at_long_wavelengths": 1.83, "electronic_permittivity": 3.34, "refractive_index_at_589_nm": 1.87, "refractive_index_at_589_nm_by_polarisation": {"at 21° from a": 1.58, "at 12° from b": 1.98, "at 13° from c": 2.03}, "birefringence_at_long_wavelengths": 0.395, "birefringence_at_589_nm": 0.45, "abbe_number": 23, "onset_of_direct_absorption_at_1_per_μm_eV": 4.16, "onset_above_band_gap_eV": 0.09, "onset_of_direct_absorption_at_10_per_μm_eV": 4.45, "direct_absorption_at_589_nm_per_μm": 0, "efficiency_of_an_ideal_solar_cell_0.5_μm_thick_by_direct_absorption_percent": 0.0}, "structure": {"cell": {"a": 6.7, "b": 7.584, "c": 7.89, "alpha": 93.72, "beta": 104.95, "gamma": 108.59}, "sites": [["C", "2i", 0.1497, 0.504, 0.2239], ["C", "2i", 0.1921, 0.3227, 0.1694], ["C", "2i", 0.2188, 0.0589, 0.3488], ["C", "2i", 0.2447, 0.3761, 0.475], ["C", "2i", 0.2639, 0.0327, 0.5309], ["C", "2i", 0.2949, 0.1779, 0.6625], ["C", "2i", 0.3147, 0.927, 0.7771], ["H", "2i", 0.0524, 0.226, 0.064], ["H", "2i", 0.1172, 0.4413, 0.7732], ["H", "2i", 0.2407, 0.6236, 0.1717], ["H", "2i", 0.2462, 0.6562, 0.4958], ["H", "2i", 0.3276, 0.8361, 0.8756], ["H", "2i", 0.3517, 0.1818, 0.94], ["H", "2i", 0.5072, 0.4556, 0.1958], ["O", "2i", 0.0783, 0.533, 0.8384], ["O", "2i", 0.1837, 0.947, 0.2159], ["O", "2i", 0.3793, 0.3545, 0.1122], ["N", "2i", 0.2165, 0.2433, 0.3357], ["N", "2i", 0.2295, 0.5337, 0.4161], ["N", "2i", 0.2755, 0.8758, 0.6061], ["N", "2i", 0.2848, 0.3516, 0.6435], ["N", "2i", 0.3288, 0.1089, 0.818]], "relaxed_in": "r²SCAN+rVV10", "starting_structure": "a measured one from the Crystallography Open Database"}, "ground_state": {"method": "r²SCAN+rVV10", "program": "dft", "energy_above_hull_meV_per_atom": 154, "magnetic_order": "none"}, "notes_on_the_results": {"notes": ["Every transition is moved up by 0.79 eV, which makes the least direct gap 4.07 eV, as in HSE06. That is also its band gap.", "The transition across r²SCAN+rVV10's least direct gap, at Γ, is forbidden or nearly so: its Kane energy 2|p|²/m is under 0.01 eV. The first transition at that point whose mean Kane energy is 1 eV or more lies 0.77 eV higher.", "Some polarisation reaches 1 per μm at 4.12 eV, and at 4.66 eV all of them do, a spread of 0.54 eV. The first polarisation lies at 4° from b and the last at 35° from a, 74° apart.", "Up to 11 eV, the mean ε₂, smoothed by 0.1 eV, has peaks of 3.7 at 4.9 eV, 2.7 at 5.3 eV, 3.1 at 6.7 eV and 1.9 at 8.8 eV.", "The remaining notes are on the crystal's structure and ground state.", "Its volume ends 6% smaller than in the measured structure from which it began. The calculation leaves out thermal and zero-point expansion."]}, "run_times": {"this_property": ["HSE06 single point with band energies (44 atoms, 18 k-points, bands at 6 k-points): 19 s on 16 vCPUs (AMD EPYC).", "r²SCAN+rVV10 single point with independent-particle optics (44 atoms, 60 k-points, 174 bands, k·p interpolation between the k-points): 29 s on 16 vCPUs (AMD EPYC).", "r²SCAN+rVV10 single point with independent-particle optics (44 atoms, 60 k-points, 1 k-point for the optics, 59 empty bands): 24 s on 16 vCPUs (AMD EPYC).", "Together these used 19 vCPU-minutes."]}}